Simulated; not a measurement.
{"formula": "Er3CuSnS7", "space_group": "P6_3", "property": "Mössbauer parameters", "of": {"nucleus": "119Sn"}, "method": {"name": "r²SCAN", "program": "our DFT code", "known_error": "In our tests its isomer shifts missed 27 measured ones by 0.12 mm/s on average, and its splittings were typically a quarter off, and too large for tin(II)."}, "notes": ["The parameters are for atoms at rest. Velocities are for the γ ray of 23.87 keV. The splitting has the sign of eQVzz, for the excited level's tabulated quadrupole moment Q of −132 mb (Stone, IAEA, INDC(NDS)-0833, 2021).", "The isomer shift is against CaSnO₃ or SnO₂, from the density at the nucleus by a straight line that is fitted to the measured shifts of 27 sites. How well it ranks similar crystals hasn't been tested. Any hyperfine field from the 4f moments of Er is left out.", "Spin–orbit coupling is left out, which can move the gradients at and beside Sn. In our tests it moved some heavy elements' by next to nothing, and Bi's in Bi₂Se₃ by over half.", "The remaining notes are on the crystal's structure and ground state.", "Er is calculated as trivalent, with its 4f electrons held in the core, so their moment and levels are left out. Its PAW file is pslibrary's, regenerated with an added f projector that was set by agreement with VASP.", "r²SCAN puts Cu's and Ag's filled d levels too high, so such a compound's gap is typically 0.6 to 1.1 eV too narrow, and can close.", "The ground state's values with spin–orbit coupling are our DFT code's without it, plus the changes that VASP finds in r²SCAN, since our DFT code can't add it with our PAW files that hold 4f electrons in the core."], "values": {"sites": {"Sn": {"isomer_shift_mm_per_s": 1.38, "quadrupole_splitting_mm_per_s": 0.3, "Vzz_1e21_V_per_m2": -3.56, "asymmetry": 0, "Vzz_axis": "along c (towards a neighbouring S)"}}}, "structure": {"cell": {"a": 9.634, "c": 6.234}, "sites": [["Er", "6c", 0.1553, 0.3604, 0], ["Cu", "2a", 0, 0, 0.1217], ["Sn", "2b", "1/3", "2/3", 0.4358], ["S", "2b", "1/3", "2/3", 0.8182], ["S", "6c", 0.0817, 0.5592, 0.2521], ["S", "6c", 0.1191, 0.2628, 0.5859]], "relaxed_in": "r²SCAN", "starting_structure": "a calculated one from the Materials Project"}, "ground_state": {"method": "r²SCAN", "program": "our DFT code", "energy_above_hull_meV_per_atom": 31, "magnetic_order_without_4f_moments": "none"}, "notes_on_the_results": {"notes": ["By Löwdin's projections, Sn's valence shell holds 1.16 s and 1.97 p electrons, of which the p orbital along the axis of Vzz holds 0.67 electrons, and the two across it 0.65 each on average. These counts move charge from anions to cations, so they compare only between sites with like neighbours, and to about 0.03 electron. In our tests an imbalance of under 0.2 electron followed the gradient poorly. In a few test crystals an s electron was worth about +3.6 mm/s of shift, and a p electron −0.4."]}, "run_times": {"this_property": ["Our DFT code, r²SCAN single point with electric field gradients (24 atoms, 96 k-points): 46 s on 4 vCPUs (AMD EPYC).", "Our DFT code, r²SCAN single point (24 atoms, 96 k-points): 58 s on 4 vCPUs (AMD EPYC).", "Together these used 6.9 vCPU-minutes."]}}